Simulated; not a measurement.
{"formula": "RaSi(PO4)2", "space_group": "C2/m", "property": "band gap", "method": {"name": "HSE06, without phonons or spin–orbit coupling, but for the values that name the coupling", "program": "dft"}, "notes": ["The change that spin–orbit coupling makes to the gap is from HSE06 made self-consistent with it.", "Coordinates of k are in the reciprocal axes of the conventional cell.", "The remaining notes are on the crystal's structure and ground state.", "Nearly all the compounds of Ra from which the hull is built are copies of like elements' compounds, so a missing competing phase is likelier than usual."], "values": {"band_gap_eV": 7.03, "gap_type": "indirect", "valence_top_at": "zone-boundary point k = (0, 0, 0.5)", "conduction_bottom_at": "Γ", "least_direct_gap_eV": 7.08, "least_direct_gap_at": "Γ", "band_gap_with_spin_orbit_eV": 7.03, "least_direct_gap_with_spin_orbit_eV": 7.09}, "structure": {"cell": {"a": 7.968, "b": 4.98, "c": 7.854, "beta": 94.72}, "sites": [["Ra", "2a", 0, 0, 0], ["Si", "2c", 0, 0, 0.5], ["P", "4i", 0.3652, 0, 0.6858], ["O", "4i", 0.2155, 0, 0.5535], ["O", "4i", 0.3222, 0, 0.8706], ["O", "8j", 0.0251, 0.2481, 0.3398]], "relaxed_in": "r²SCAN", "starting_structure": "a guess, made by putting other elements into another crystal's structure, with its cell estimated from like compounds, by learned potentials and a fit to DFT's volumes"}, "ground_state": {"method": "r²SCAN", "program": "dft", "energy_above_hull_meV_per_atom": 0, "band_gap_eV": 5.88, "band_gap_with_spin_orbit_eV": 5.88, "magnetic_order": "none"}, "notes_on_the_results": {"on_the_method": {"known_error": "In our tests on 19 crystals other than halides to which it gave over 6 eV, HSE06 missed the measured gap, mostly an edge of absorption, by 0.65 eV on average, and was usually too narrow."}}, "run_times": {"this_property": ["HSE06 single point with band energies (12 atoms, 36 k-points, bands at 2 k-points): 8 s on 16 vCPUs (AMD EPYC).", "HSE06 single point (12 atoms, 30 k-points): 5 s on 16 vCPUs (AMD EPYC).", "HSE06+SOC single point (12 atoms, 30 k-points): 3.6 min on 16 vCPUs (Intel Xeon).", "Together these used 62 vCPU-minutes."]}}